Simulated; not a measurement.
{"formula": "Y6Ge3TeS2", "space_group": "C2/m", "property": "orbital make-up of the electronic states", "method": {"name": "r²SCAN+rVV10, with Löwdin's projections of the states", "program": "our DFT code", "known_error": "In our tests on 61 crystals, our DFT code and VASP agreed within 0.05 eV on a centre and 1 point on a share nine times in ten, but another choice of orbitals often changes a share by 10 to 60% of itself, and typically moves a centre by 0.1 eV, or by 0.3 for an early metal's d and 0.7 for a metal's p."}, "notes": ["Our DFT code projects the states on free atoms' orbitals, made orthogonal by Löwdin's method, and our own script averages over energy, so counts and shares are approximate.", "A shell's centre is the mean energy of the middle 80% of its filled states, over all its element's atoms, and its marks are the means around their 10% and 90% points. Its count includes its share of the bonds, so a formally empty shell has one too.", "Energies are from the Fermi level, and states are counted down to −17 eV. A shell may have gaps between its marks, so its centre is a mean and needn't be a level. Weight in a distant band can pull a mark far out, and the centre too.", "Densities of states are of both spins, and are converged to about 5%, except beside narrow peaks and in dips. Those at the Fermi level are averaged over about 0.1 eV, so beside a steep edge they take in its tail.", "The rest of the states lies in shells that aren't named, such as most elements' outer s, or in no orbital, as between the atoms. Most metals' empty p shells aren't projected on, so their neighbours' counts and shares take in part of that weight.", "The d shell of Y is wide enough to take in part of the neighbours' states, so its weight in the filled states and at the Fermi level can be too high.", "These states are calculated without spin–orbit coupling, which would split Te 5p."], "values": {"filled_shells": {"Y 4d": {"electrons_per_atom": 2.0, "centre_eV": null, "lower_mark_eV": null, "upper_mark_eV": -0.6}, "Ge 4s": {"electrons_per_atom": 1.4, "centre_eV": -7.83, "lower_mark_eV": -8.3, "upper_mark_eV": -6.8}, "Ge 4p": {"electrons_per_atom": 3.2, "centre_eV": -1.38, "lower_mark_eV": -2.8, "upper_mark_eV": -0.5}, "Te 5s": {"electrons_per_atom": 1.6, "centre_eV": -12.11, "lower_mark_eV": -12.3, "upper_mark_eV": -11.4}, "Te 5p": {"electrons_per_atom": 4.5, "centre_eV": -3.75, "lower_mark_eV": -4.9, "upper_mark_eV": -2.2}, "S 3p": {"electrons_per_atom": 4.8, "centre_eV": -4.26, "lower_mark_eV": -5.0, "upper_mark_eV": -3.2}}, "states_at_the_fermi_level_per_eV_per_atom": 0.15, "mean_states_per_eV_per_atom_in_ranges_from_the_fermi_level": {"−1.5 to 0 eV": 0.65, "−0.3 to 0 eV": 0.2, "0 to 0.3 eV": 0.13, "0 to 1.5 eV": 0.25}, "shares_at_the_fermi_level_percent": {"Y 4d": 56, "Ge 4p": 33, "S 3p": 4, "Te 5p": 3, "the rest": 3}, "states_at_the_fermi_level_per_eV_per_atom_of_its_element": {"Y 4d": 0.17, "Ge 4s": 0.001, "Ge 4p": 0.2, "Te 5s": 0.001, "Te 5p": 0.057, "S 3p": 0.039}}, "structure": {"cell": {"a": 17.967, "b": 4.108, "c": 8.281, "beta": 103.54}, "sites": [["Y", "4i", 0.1663, 0, 0.0866], ["Y", "4i", 0.1749, 0, 0.5841], ["Y", "4i", 0.4992, 0, 0.2303], ["Ge", "2a", 0, 0, 0], ["Ge", "4i", 0.3355, 0, 0.6692], ["Te", "2c", 0, 0, 0.5], ["S", "4i", 0.3313, 0, 0.1637]], "relaxed_in": "r²SCAN+rVV10", "starting_structure": "a calculated one from the Alexandria database"}, "ground_state": {"method": "r²SCAN+rVV10", "program": "our DFT code", "energy_above_hull_meV_per_atom": 54, "magnetic_order": "none"}, "notes_on_the_results": {"notes": ["Part of Y 4d lies far down, among the s bands, which pull its lower mark down to −8.0 eV, and can pull its centre too, which comes out at −2.62 eV, so neither is given as a value.", "Within 1.5 eV of the Fermi level the density of states, per eV and atom and averaged over about 0.1 eV, is highest (0.96) at −1.25 eV. It stays above half of that from −2.23 to −0.38 eV, which reaches beyond those 1.5 eV. Within 1.5 eV of the Fermi level it is lowest (0.13) at +0.15 eV."]}, "run_times": {"this_property": ["Our DFT code, r²SCAN+rVV10 single point with density of states (12 atoms, 405 k-points, 2,312-point k-mesh for the density of states): 1.8 min on 16 vCPUs (AMD EPYC)."]}}